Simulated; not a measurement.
{"title": "Electromigration: the electrons' wind on Hf as it jumps into a vacancy of Hf2Si", "method": "Plane-wave PAW DFT, at 570 eV with a Fermi–Dirac smearing of 0.1 eV and no spin–orbit coupling, in a cell of 96 sites at the cold lattice. r²SCAN relaxed this named jump's ends, from shaken starts, and its path, by a nudged elastic band of five images that also tried three routes to the side, and searched its start and top for lower electronic states. Other routes through the crystal weren't searched here. On a spline through that band, and with no further relaxation, 9 images (half of them by symmetry) gave self-consistent Hamiltonians on 4×4×4 k-points, which the program projected on s, p and d orbitals on 2×2×2. The highest energy is that of a parabola through the top three. The wind is from our own script, and not from that program. It sets each Hamiltonian into the infinite crystal, solves for the scattered waves at the Fermi level (broadened by 0.06 eV) to all orders, fills them as a current would with one relaxation time for all, and sums their work on the atom and its yielding neighbours. Between images it interpolates the Hamiltonians by a cubic, and takes more points of that wherever the force peaks. PBEsol, RPBE and LAK take the same path, scaled to each one's own volume of the crystal, and start from the same spin state. This is a jump in the bulk, whereas atoms in a thin line mostly move along its boundaries and faces. LAK's energies aren't given.", "our tests": "From cells of 64 sites to ones of 108 or 125, r²SCAN's K changed by 1 to 11% for the own atoms of Al, Cu and Mo, by 9 µΩ·cm (over half of a value near zero) for Rh's, and by 40% for Ni in NiAl. From about 100 sites to twice as many, it changed by 7% for that jump and by 4% for one of Al in CuAl2. Twice as many images changed it by 2% or less for Mn in Cu and Nb in Al3Nb, by 3 and 12 µΩ·cm (17% and nearly all, of values near zero) for Ir in IrAl and Rh in RhSi, and by 6 to 48% for Co in Cu, Rh, Ir, W and Co2Si, whose electronic state seems to switch on the way. A band of 11 images changed it by at most 5% in five crooked jumps, and twice the broadening raised Mo's by 11%. On unrelaxed jumps in PBEsol, a rough second route through the program's own linear response gave the force at the top within about 15% in Cu and Al and 35% in Mo. The single relaxation time is untested, and matters most where electrons and holes nearly cancel.", "lab check": "This method missed its lab check. Against 14 firmly measured effective charges times resistivities, nearly all in noble or simple metals, the main method had the wrong sign in 1 (sodium, whose cold cell distorted), and erred by a factor of 1.7 on average, with a wrong sign counted as tenfold. Against 14 less certain ones it had the wrong sign in 4, and the factor was 3.3. In transition metals its sign was wrong in 3 of 4. Most measurements include the direct force, and laboratories differ severalfold. We found none for Ru, Mo, Rh, Ir, W or a compound.", "host": {"formula": "Hf2Si", "structure": "CuAl2 type", "space group": "I4/mcm (140)", "a, b and c in r²SCAN, Å": [6.556, 6.556, 5.174]}, "jump": {"sites": "from the Hf site to another", "length, Å": 2.91, "in units of a, b and c": [-0.31, 0.31, 0.0], "its path, in r²SCAN": "With its copies this jump leads only among a few sites, so it carries no matter by itself."}, "result": {"about": "K is the current's work over the whole jump, divided by the jump's length, the charge e and the current density. It's negative where the atom is pushed along the electrons' flow, towards the anode, and K over the metal's resistivity is the wind's part of this jump's effective charge Z*. The field's direct force isn't in it. An element's measured Z* combines all the jumps that carry it through the crystal, and a solute's also has the flow of vacancies around it.", "the wind's coefficient K, in µΩ·cm, for a current along the jump": {"r²SCAN": 326, "PBEsol": 301, "RPBE": 344, "LAK": 223}, "K with the Fermi level 0.05 eV lower and higher, in r²SCAN": [473, 183], "direction": "As calculated, with the current along the jump, the wind pushes it against the electrons' flow in each method, and their range is 41% of their mean. K's real sign may be the opposite, since this method often had the wrong sign against the few, uncertain measurements in transition metals.", "the size of its mean force at 10 MA/cm², in r²SCAN, eV/µm": 0.33, "the highest energy over the start, with no current, eV": {"r²SCAN": 0.82, "PBEsol": 0.73, "RPBE": 0.79}, "rates": {"about": "The common logarithm of (kT/h) exp(−E/kT), per second, for this jump once the vacancy is there, with the highest energy as E. The prefactor is assumed, so it may be a power of ten or two off. In our tests, larger cells changed such barriers by up to 7%, or by up to about 2.5 powers of ten at 105 °C.", "105 °C": {"r²SCAN": 2.0, "PBEsol": 3.2, "RPBE": 2.4}, "400 °C": {"r²SCAN": 7.0, "PBEsol": 7.7, "RPBE": 7.2}}}, "along the path, in r²SCAN": {"the atom's progress along the jump at each image, Å": [0.12, 0.44, 0.78, 1.12, 1.45, 1.79, 2.13, 2.46, 2.78], "energy at each image, eV": [0.0, 0.17, 0.53, 0.77, 0.82, 0.77, 0.53, 0.17, 0.0], "K in each stretch between images, µΩ·cm": [629, 1069, 320, -565, -566, 320, 1069, 631], "its nearest atoms in r²SCAN, Å": {"at the start": ["4 Si at 2.81", "2 Hf at 3.16", "4 Hf at 3.30"], "at the top": ["4 Hf at 3.07", "2 Hf at 3.23", "8 Si at 3.44"]}, "the whole defect's resistivity, µΩ·cm per at.%": {"by our script, with Ziman's formula, along the jump": {"at the start": 150.0, "at the middle image": 129.0}, "at the start, as a mean over directions": {"by that formula": 109.0, "by the program's own solver, in r²SCAN": 97.6}}}, "series": ["The electrons' wind on the host atoms in conductors for wiring"], "structures, in r²SCAN": {"crystal": {"primitive vectors, Å": [[0.0, 0.0, -5.1742], [3.278, -3.278, -2.5871], [-3.278, -3.278, 2.5871]], "atoms, Å": ["Hf 1.0281 -4.3061 -2.5871", "Hf -1.0281 -4.3061 0", "Hf -1.0281 -2.2499 -2.5871", "Hf 1.0281 -2.2499 -5.1742", "Si 0 0 -1.2936", "Si 0 0 -3.8807"], "supercell, in primitive vectors": [[0, 2, 2], [-2, 2, -2], [-3, 0, -2]]}, "the jump's two sites, Å": [[1.0281, -4.3061, -2.5871], [-1.0281, -2.2499, -2.5871]], "the atom and its nearest at the start, from its first site": ["Hf -0.087 0.087 0.002", "Si 2.226 1.032 1.282", "Si -1.032 -2.226 1.282", "Si 2.226 1.031 -1.282", "Si -1.031 -2.225 -1.282", "Hf 1.202 -1.202 2.579", "Hf 1.202 -1.202 -2.58", "Hf 0.017 2.059 2.644", "Hf -2.06 -0.018 2.644", "Hf -2.06 -0.016 -2.645", "Hf 0.018 2.06 -2.645", "Hf 1.228 3.287 0.001", "Hf -3.287 -1.229 0", "Hf 1.21 -3.267 0", "Hf 3.267 -1.21 0", "Si -1.029 4.27 1.28", "Si -4.27 1.03 1.28", "Si -4.27 1.03 -1.28", "Si -1.03 4.271 -1.28"], "the atom and its nearest at the top, from its first site": ["Hf -1.028 1.028 0", "Hf 0.021 2.078 2.685", "Hf -2.078 -0.021 -2.685", "Hf -2.078 -0.021 2.685", "Hf 0.022 2.077 -2.685", "Hf 1.254 3.31 0", "Hf -3.31 -1.254 0", "Si -4.228 1.021 -1.267", "Si 2.172 1.034 -1.267", "Si -4.228 1.022 1.267", "Si 2.172 1.035 1.267", "Si -1.022 4.228 1.267", "Si -1.022 4.229 -1.267", "Si -1.034 -2.172 1.267", "Si -1.035 -2.172 -1.267", "Hf -3.241 3.241 -2.58", "Hf 1.185 -1.185 2.58", "Hf 1.185 -1.185 -2.581", "Hf -3.241 3.241 2.581"]}, "run_times": ["r²SCAN relaxation of the perfect crystal (6 atoms): 41 s on 8 vCPUs (AMD EPYC).", "r²SCAN relaxations and nudged elastic band in the DFT code (95 atoms): 11,365 s on 16 vCPUs (Intel Xeon).", "r²SCAN single points along a jump, with their models in local orbitals, in the DFT code (95 atoms): 2,705 s on 16 vCPUs (Intel Xeon).", "PBEsol stresses of the perfect crystal, for its volume, in the DFT code (6 atoms): 52 s on 8 vCPUs (AMD EPYC).", "PBEsol single points along a jump, with their models in local orbitals, in the DFT code (95 atoms): 3,231 s on 16 vCPUs (Intel Xeon).", "RPBE stresses of the perfect crystal, for its volume, in the DFT code (6 atoms): 54 s on 8 vCPUs (AMD EPYC).", "RPBE single points along a jump, with their models in local orbitals, in the DFT code (95 atoms): 2,228 s on 16 vCPUs (AMD EPYC).", "LAK stresses of the perfect crystal, for its volume, in the DFT code (6 atoms): 79 s on 8 vCPUs (AMD EPYC).", "LAK single points along a jump, with their models in local orbitals, in the DFT code (95 atoms): 3,058 s on 16 vCPUs (Intel Xeon 6975P-C).", "r²SCAN residual resistivity in the DFT code (95 atoms): 487 s on 16 vCPUs (Intel Xeon)."]}